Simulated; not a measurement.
{"formula": "MgAg6In", "space_group": "P4/mmm", "property": "Bader charges", "method": {"name": "r²SCAN, with Bader's analysis of the density", "program": "our DFT code", "known_error": "In our tests on over 100 crystals, our DFT code's and VASP's mean charges of an element differed by 0.01 e in the median, and by about 0.3 e at most, in perchlorates, where our DFT code's match a calculation with all the electrons."}, "notes": ["A Bader charge is not an oxidation state: in a salt it's usually smaller, and in an alloy it also counts how the atoms share the space.", "Our own script averages the atoms' charges, and gives any maximum of the density on a bond between two like atoms of a non-metal or metalloid to those atoms.", "Electrons between the atoms, as in an electride, count as an atom's unless the density has a maximum there."], "structure": {"cell": {"a": 5.853, "c": 4.18}, "sites": [["Mg", "1a", 0, 0, 0], ["Ag", "2f", 0, 0.5, 0], ["Ag", "4k", 0.2465, 0.2465, 0.5], ["In", "1c", 0.5, 0.5, 0]], "relaxed_in": "r²SCAN", "starting_structure": "a calculated one from the Alexandria database"}, "values": {"mean_charges_e": {"Mg": 1.56, "Ag": -0.33, "In": 0.43}, "mean_basin_volumes_Å3": {"Mg": 6.3, "Ag": 19.8, "In": 18.2}}, "ground_state": {"method": "r²SCAN", "program": "our DFT code", "energy_above_hull_meV_per_atom": 4, "magnetic_order": "none"}, "run_times": {"this_property": ["Our DFT code, r²SCAN single point with Bader charges (8 atoms, 588 k-points): 19 s on 4 vCPUs (AMD EPYC)."]}}